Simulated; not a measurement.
{"material": "amorphous SiO₂/largely crystalline HfO₂ with an oxide layer of 50% Be and 50% P", "family": "dipole layers between amorphous silica and largely crystalline hafnia", "design": {"dopant": "Be", "codopant": "P", "share": 50}, "added_cations_1e14_per_cm2": {"Be": 3.63, "P": 3.63}, "method": "Learned potentials made this structure. NEP89 quenched the two films, and PET-MAD relaxed them, and then, with every mass set to 25 u, melted the middle of the stack at 5000 K, held it at 3200 K for 4.5 ps, cooled it to 1400 K in 9 ps and then to 100 K, and relaxed it. r²SCAN at 500 eV (PAW, Γ point, dipole correction) then relaxed it for up to 12 steps, towards 0.12 eV/Å. Atoms tagged 0 stayed where the potentials put them, and those tagged 2 moved as one body. The undoped stacks' and crystalline oxides' values were calculated beforehand in the DFT code, with the same PAW files. A threshold shift is the vacuum step of a blank, which is the same stack with a layer of HfO₂, less this stack's. In trials with P alone, no chain of bonds joined the silica to the hafnia in 3 of 16 cells. The shift of such a cell is that of two separate faces with the oxide between them, and not of a bonded gate stack.", "check_against_measurements": "This method missed its check: for six elements, differences between mean shifts were 0.32 V off, where 0.25 was allowed and predicting no change gives 0.44. That supports a large change's direction, and not its size. The other quantities are unchecked. No measured shift was compared for Be. No measured shift was compared for P.", "limits": "There is no silicon channel, gate metal or fixed charge, and the layer was put at the interface by hand. The potentials have no explicit long-range electrostatics. PET-MAD's energies favour large dipoles more than r²SCAN's do, so it probably exaggerates differences between layers. The slab's free faces can set its gap. The melt's height is fixed by an assumed volume for each oxide, which the added thickness mostly repeats.", "note": "This is one small glass. Its step scatters from glass to glass by 0.6 to 1.2 V, depending on the layer, so only the mean of many is a prediction. A state's shares are as the DFT code divides it among the atoms, and another division would give other shares.", "zero_of_the_shifts": "The blank only adds HfO₂ to HfO₂, which should shift nothing, yet its vacuum step lies 0.26 ± 0.05 V from that of the stack with no layer, for an unknown cause. So the zero of these shifts is unsure by about that much, and those from the blank were mostly more negative than the measured ones. This layer's mean shift is negative from the blank and positive from the stack with no layer, so the calculation doesn't show which way it moves a threshold.", "threshold_shift_of_all_cells_V": {"mean": -0.254, "standard_error": 0.106, "cells": 126, "mean_from_the_stack_with_no_layer": 0.026}, "r2SCAN": {"vacuum_step_hafnia_less_silica_eV": -0.13, "slab_gap_eV": 3.783, "highest_filled_state_shares": {"O": 0.96, "Si": 0.0, "Hf": 0.04, "P": 0.0, "Be": 0.0}, "lowest_empty_state_shares": {"O": 0.66, "Si": 0.32, "Hf": 0.0, "P": 0.0, "Be": 0.01}, "threshold_shift_V": -1.463, "largest_force_left_eV_per_angstrom": 0.095, "dopants": {"Be": {"effective_coordination_number": 3.3, "oxygen_bond_angstrom": 1.587, "share_of_its_oxygens_on_Si": 0.58, "share_of_its_oxygens_on_Hf": 0.42}, "P": {"effective_coordination_number": 3.97, "oxygen_bond_angstrom": 1.537, "share_of_its_oxygens_on_Si": 0.19, "share_of_its_oxygens_on_Hf": 0.69}}, "Si_O_Si_bridges": 43, "oxygens_on_one_Si": 10, "O_O_bonds": 0}, "structure_from_the_learned_potentials": {"cell_angstrom": [10.5, 10.5, 29.0], "elements": "O O O Si O Si O Si O O O Si Si O Si O Si O O Si O O O Si Si O O O Si Si O Si O Si O Si O Si O Si O O Si O Si O O O O Si O O O O O O O O O O Si O Si O Si O O O O O Si O O O O O Hf O Hf Hf Hf Hf O O O O Hf O O Hf O O Hf O O Hf O O Hf O O O Hf O O O O Hf O Hf Hf O O O Hf O Hf O Hf O Hf O O Hf O O O O O O O O O O Hf Hf O Hf O Hf O O Hf O P O Be O Be O Be O O O P O Be O O O P O O O P O", "tags": "0001011001011100000101101101110001101010100110110100101011000011010100011111211122112121222222122211211121212212221112121112222121121121221221121111111111111111111111", "positions_angstrom": [[5.747, 2.725, 7.627], [1.735, 3.892, 5.658], [0.318, 4.396, 7.805], [6.194, 3.173, 9.079], [6.294, 5.914, 7.487], [5.197, 4.136, 11.676], [0.571, 3.433, 10.116], [0.259, 4.372, 6.177], [9.318, 0.576, 5.396], [0.009, 9.905, 12.144], [5.131, 6.697, 5.391], [9.838, 9.641, 10.698], [0.389, 4.899, 9.327], [9.756, 5.336, 14.527], [8.843, 1.992, 6.057], [10.344, 5.91, 5.774], [7.461, 5.685, 8.589], [9.013, 8.357, 6.036], [1.593, 8.544, 7.76], [6.767, 9.277, 11.076], [6.5, 4.325, 5.436], [5.672, 9.119, 9.852], [6.792, 4.67, 15.824], [5.953, 2.95, 6.038], [1.563, 7.898, 9.254], [6.289, 8.203, 12.189], [3.918, 0.04, 8.623], [9.58, 5.134, 10.485], [0.542, 8.869, 13.283], [4.278, 8.961, 9.01], [9.634, 3.344, 5.567], [9.035, 6.769, 6.238], [1.346, 0.962, 8.429], [9.829, 3.563, 11.197], [10.42, 3.658, 12.657], [6.416, 5.857, 5.858], [0.305, 8.55, 9.999], [2.049, 9.017, 6.278], [6.601, 1.808, 9.8], [10.226, 0.905, 8.46], [7.354, 6.441, 9.984], [4.352, 7.884, 7.73], [3.193, 3.701, 6.386], [1.286, 6.253, 9.358], [6.629, 6.76, 12.852], [0.735, 9.336, 5.42], [3.02, 8.317, 9.877], [6.075, 2.847, 12.181], [9.304, 1.963, 7.626], [7.066, 1.841, 11.343], [8.743, 6.346, 7.811], [9.842, 10.011, 7.733], [8.217, 6.408, 12.516], [4.4, 3.028, 5.473], [8.334, 9.01, 10.672], [3.531, 5.275, 6.867], [5.125, 3.972, 10.043], [4.231, 4.931, 14.629], [7.236, 1.981, 5.722], [2.794, 10.474, 6.385], [9.833, 9.723, 6.133], [7.792, 6.409, 5.283], [0.262, 4.148, 14.144], [8.531, 2.617, 11.326], [3.943, 6.858, 6.493], [9.797, 0.619, 9.994], [7.516, 4.09, 8.906], [0.117, 7.386, 12.954], [2.828, 7.73, 5.68], [3.059, 2.506, 7.508], [2.815, 0.906, 7.738], [6.878, 0.29, 11.745], [2.458, 2.519, 19.859], [1.624, 4.978, 16.866], [0.001, 2.924, 15.173], [9.217, 8.763, 17.528], [0.512, 5.543, 23.287], [4.542, 4.729, 17.142], [8.266, 5.963, 16.071], [0.504, 2.025, 19.458], [2.263, 8.207, 22.182], [7.511, 5.543, 23.287], [9.232, 2.652, 20.038], [0.451, 0.135, 19.175], [7.512, 6.796, 21.703], [5.811, 7.998, 19.969], [9.261, 8.206, 22.185], [4.013, 10.118, 18.552], [7.509, 4.072, 21.899], [5.758, 2.956, 22.189], [0.51, 9.322, 21.899], [9.26, 4.395, 23.714], [7.512, 0.291, 23.293], [7.509, 1.545, 21.711], [2.082, 8.999, 13.854], [0.511, 0.29, 23.293], [5.766, 9.644, 23.714], [2.261, 4.393, 23.716], [5.149, 6.314, 16.018], [5.685, 2.382, 20.077], [7.514, 9.324, 21.896], [7.016, 7.021, 17.246], [7.511, 8.477, 18.854], [6.089, 1.607, 15.49], [5.756, 1.588, 23.665], [5.802, 5.542, 12.144], [2.259, 6.836, 23.654], [0.378, 8.68, 18.867], [5.761, 6.838, 23.656], [4.01, 5.543, 23.285], [5.836, 3.15, 16.727], [4.008, 4.07, 21.896], [9.259, 9.642, 23.717], [9.262, 1.586, 23.665], [3.622, 9.118, 16.837], [4.349, 7.447, 17.659], [2.918, 4.036, 18.196], [2.258, 1.583, 23.667], [8.721, 9.45, 15.722], [5.758, 4.398, 23.711], [4.083, 1.287, 19.555], [4.153, 2.369, 17.849], [0.606, 6.732, 18.298], [2.259, 2.953, 22.192], [0.511, 6.795, 21.701], [4.011, 6.796, 21.701], [2.263, 9.641, 23.712], [3.444, 5.358, 19.456], [9.263, 6.836, 23.659], [7.327, 10.374, 19.243], [1.668, 9.156, 16.809], [0.511, 1.543, 21.71], [2.231, 8.235, 19.934], [3.778, 7.617, 15.292], [9.259, 2.955, 22.19], [3.931, 7.231, 19.624], [4.008, 1.544, 21.709], [5.764, 8.207, 22.182], [6.36, 6.792, 14.429], [4.013, 0.29, 23.292], [4.016, 9.323, 21.898], [1.48, 0.911, 15.432], [7.504, 1.74, 19.571], [0.511, 4.07, 21.899], [0.334, 1.68, 16.067], [6.837, 9.949, 16.774], [8.436, 6.191, 10.992], [7.175, 10.116, 14.438], [9.426, 6.736, 13.657], [10.42, 9.52, 14.658], [1.315, 9.825, 15.372], [0.818, 4.3, 19.01], [2.974, 6.479, 13.066], [9.548, 0.881, 16.237], [0.479, 5.291, 17.873], [7.262, 2.744, 17.9], [2.99, 7.745, 13.999], [4.722, 10.094, 15.424], [3.664, 4.144, 12.324], [8.787, 7.56, 14.961], [6.173, 0.07, 15.509], [1.868, 4.448, 14.055], [9.197, 8.246, 19.965], [9.563, 5.065, 17.328], [3.203, 5.056, 13.536], [0.794, 2.261, 17.42]]}, "structure_after_r2SCAN": {"cell_angstrom": [10.5, 10.5, 29.0], "elements": "O O O Si O Si O Si O O O Si Si O Si O Si O O Si O O O Si Si O O O Si Si O Si O Si O Si O Si O Si O O Si O Si O O O O Si O O O O O O O O O O Si O Si O Si O O O O O Si O O O O O Hf O Hf Hf Hf Hf O O O O Hf O O Hf O O Hf O O Hf O O Hf O O O Hf O O O O Hf O Hf Hf O O O Hf O Hf O Hf O Hf O O Hf O O O O O O O O O O Hf Hf O Hf O Hf O O Hf O P O Be O Be O Be O O O P O Be O O O P O O O P O", "tags": "0001011001011100000101101101110001101010100110110100101011000011010100011111211122112121222222122211211121212212221112121112222121121121221221121111111111111111111111", "positions_angstrom": [[5.747, 2.725, 7.627], [1.735, 3.892, 5.658], [0.318, 4.396, 7.805], [6.196, 3.171, 9.08], [6.294, 5.914, 7.487], [5.203, 4.15, 11.659], [0.578, 3.416, 10.114], [0.259, 4.372, 6.177], [9.318, 0.576, 5.396], [0.073, 9.876, 12.124], [5.131, 6.697, 5.391], [9.848, 9.628, 10.702], [0.392, 4.884, 9.336], [9.799, 5.276, 14.506], [8.843, 1.992, 6.057], [10.344, 5.91, 5.774], [7.461, 5.685, 8.589], [9.013, 8.357, 6.036], [1.593, 8.544, 7.76], [6.763, 9.273, 11.105], [6.5, 4.325, 5.436], [5.66, 9.109, 9.88], [6.848, 4.61, 15.856], [5.953, 2.95, 6.038], [1.556, 7.886, 9.252], [6.313, 8.19, 12.216], [3.918, 0.04, 8.623], [9.593, 5.114, 10.504], [0.582, 8.833, 13.276], [4.275, 8.96, 9.019], [9.634, 3.344, 5.567], [9.035, 6.769, 6.238], [1.346, 0.962, 8.429], [9.844, 3.532, 11.213], [10.438, 3.562, 12.672], [6.416, 5.857, 5.858], [0.276, 8.523, 9.967], [2.049, 9.017, 6.278], [6.601, 1.805, 9.797], [10.226, 0.905, 8.46], [7.383, 6.443, 9.981], [4.352, 7.884, 7.73], [3.193, 3.701, 6.386], [1.294, 6.238, 9.35], [6.659, 6.738, 12.871], [0.735, 9.336, 5.42], [3.009, 8.315, 9.875], [6.078, 2.862, 12.167], [9.304, 1.963, 7.626], [7.059, 1.839, 11.344], [8.743, 6.346, 7.811], [9.842, 10.011, 7.733], [8.24, 6.391, 12.522], [4.4, 3.028, 5.473], [8.335, 9.025, 10.7], [3.531, 5.275, 6.867], [5.128, 3.98, 10.026], [4.275, 4.888, 14.572], [7.236, 1.981, 5.722], [2.794, 10.474, 6.385], [9.833, 9.723, 6.133], [7.792, 6.409, 5.283], [0.303, 4.078, 14.153], [8.531, 2.605, 11.313], [3.943, 6.858, 6.493], [9.807, 0.607, 9.992], [7.516, 4.09, 8.906], [0.126, 7.363, 12.932], [2.828, 7.73, 5.68], [3.059, 2.506, 7.508], [2.815, 0.906, 7.738], [6.855, 0.294, 11.755], [2.56, 2.401, 19.88], [1.694, 4.87, 16.838], [0.1, 2.87, 15.212], [9.297, 8.661, 17.563], [0.625, 5.385, 23.301], [4.571, 4.612, 17.088], [8.319, 5.906, 16.084], [0.615, 1.885, 19.481], [2.376, 8.049, 22.197], [7.624, 5.386, 23.301], [9.342, 2.503, 20.042], [0.523, 0.016, 19.145], [7.626, 6.638, 21.718], [5.907, 7.851, 19.988], [9.374, 8.049, 22.2], [4.096, 10.023, 18.558], [7.623, 3.914, 21.914], [5.872, 2.798, 22.204], [0.624, 9.164, 21.914], [9.373, 4.238, 23.729], [7.626, 0.133, 23.307], [7.622, 1.387, 21.726], [2.124, 8.945, 13.848], [0.625, 0.132, 23.308], [5.879, 9.486, 23.729], [2.374, 4.236, 23.731], [5.186, 6.221, 16.028], [5.8, 2.251, 20.101], [7.627, 9.167, 21.91], [7.093, 6.952, 17.271], [7.616, 8.332, 18.916], [6.158, 1.545, 15.451], [5.869, 1.43, 23.68], [5.816, 5.552, 12.12], [2.373, 6.678, 23.669], [0.468, 8.544, 18.925], [5.874, 6.681, 23.671], [4.123, 5.385, 23.3], [5.916, 3.052, 16.732], [4.121, 3.912, 21.911], [9.372, 9.484, 23.732], [9.376, 1.428, 23.68], [3.706, 9.033, 16.838], [4.409, 7.347, 17.666], [2.984, 3.904, 18.181], [2.372, 1.426, 23.682], [8.816, 9.399, 15.783], [5.872, 4.24, 23.726], [4.191, 1.182, 19.574], [4.271, 2.271, 17.875], [0.709, 6.638, 18.252], [2.372, 2.795, 22.206], [0.624, 6.637, 21.716], [4.125, 6.638, 21.716], [2.377, 9.483, 23.727], [3.548, 5.218, 19.431], [9.377, 6.679, 23.673], [7.434, 10.233, 19.273], [1.766, 9.097, 16.756], [0.624, 1.385, 21.724], [2.335, 8.104, 19.944], [3.846, 7.548, 15.282], [9.372, 2.797, 22.205], [4.03, 7.088, 19.638], [4.121, 1.386, 21.724], [5.877, 8.049, 22.197], [6.422, 6.725, 14.448], [4.127, 0.133, 23.307], [4.129, 9.165, 21.913], [1.573, 0.849, 15.365], [7.61, 1.604, 19.582], [0.624, 3.912, 21.914], [0.471, 1.61, 16.08], [6.918, 9.936, 16.786], [8.45, 6.177, 11.002], [7.272, 10.04, 14.449], [9.461, 6.7, 13.676], [10.468, 9.484, 14.646], [1.404, 9.761, 15.334], [0.884, 4.204, 18.993], [2.967, 6.457, 13.06], [9.686, 0.815, 16.294], [0.561, 5.191, 17.85], [7.32, 2.61, 17.912], [3.032, 7.698, 14.012], [4.812, 10.017, 15.431], [3.664, 4.15, 12.272], [8.849, 7.516, 14.979], [6.26, 0.008, 15.502], [1.899, 4.402, 14.02], [9.313, 8.104, 19.998], [9.635, 4.995, 17.313], [3.222, 5.033, 13.512], [1.001, 2.148, 17.426]]}, "run_times": ["melt and quench of 2 cells with the learned potential PET-MAD, 64 runs (166 atoms): 2,256 to 5,092 s each on 4 vCPUs (AMD EPYC, Intel Xeon).", "r²SCAN relaxation, 126 runs (166 atoms): 120 to 810 s each on 16 vCPUs (AMD EPYC, Intel Xeon).", "HSE06 single point, 4 runs (166 atoms): 592 to 668 s each on 16 vCPUs (AMD EPYC, Intel Xeon)."]}